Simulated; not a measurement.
{"formula": "La5IrSi2", "space_group": "Pnma", "property": "electric field gradients and quadrupole couplings", "method": {"name": "r²SCAN", "program": "dft", "known_error": "These runs use's own PAW data, which differ from the ground state's."}, "notes": ["The gradients are for atoms at rest. Vzz is the tensor's principal value of largest size. A coupling is the size of eQVzz/h, for the isotope's tabulated quadrupole moment Q (Stone, IAEA, INDC(NDS)-0833, 2021). A site's number counts its element's sites in the structure's order.", "Spin–orbit coupling is left out, which can move the gradients at and beside Ir. In our tests it moved some heavy elements' by next to nothing, and Bi's in Bi₂Se₃ by over half."], "caution": "Some of these results are doubtful; see the notes after them.", "structure": {"cell": {"a": 12.67, "b": 8.975, "c": 8.155}, "sites": [["La", "4c", 0.0003, 0.25, 0.0409], ["La", "4c", 0.2152, 0.25, 0.3256], ["La", "4c", 0.293, 0.25, 0.8454], ["La", "8d", 0.0719, 0.0296, 0.6794], ["Ir", "4c", 0.4847, 0.25, 0.0667], ["Si", "8d", 0.1714, 0.5053, 0.0535]], "relaxed_in": "r²SCAN", "starting_structure": "a guess, made by putting other elements into another crystal's structure, and relaxing or resizing it with learned potentials"}, "values": {"sites": {"La1": {"Vzz_1e21_V_per_m2": 20.1, "asymmetry": 0.35, "isotope": "139La", "quadrupole_coupling_size_MHz": 100, "highest_NQR_line_MHz": 21.2}, "La2": {"Vzz_1e21_V_per_m2": 9.54, "asymmetry": 0.18, "isotope": "139La", "quadrupole_coupling_size_MHz": 47.5, "highest_NQR_line_MHz": 10.2}, "La3": {"Vzz_1e21_V_per_m2": 12.1, "asymmetry": 0.66, "isotope": "139La", "quadrupole_coupling_size_MHz": 60.4, "highest_NQR_line_MHz": 12.3}, "La4": {"Vzz_1e21_V_per_m2": 11.5, "asymmetry": 0.54, "isotope": "139La", "quadrupole_coupling_size_MHz": 57.1, "highest_NQR_line_MHz": 11.9}, "Ir": {"Vzz_1e21_V_per_m2": 34.1, "asymmetry": 0.69, "Vzz_axis": "along b", "isotope": "191Ir", "quadrupole_coupling_size_MHz": 673, "highest_NQR_line_MHz": 362}, "Si": {"Vzz_1e21_V_per_m2": 1.31, "asymmetry": 0.93}}}, "ground_state": {"method": "r²SCAN", "program": "dft", "energy_above_hull_meV_per_atom": 0, "magnetic_order": "none"}, "notes_on_the_results": {"notes": ["By Löwdin's projections in the DFT code, Ir's d orbitals hold 8.01 electrons, and dxy + dx²−y² − (dxz + dyz)/2 − dz² is +0.05, with z along the axis of Vzz. These counts move charge from anions to cations, so they compare only between sites with like neighbours, and to about 0.03 electron. A positive imbalance makes Vzz more positive, but uneven p orbitals, which aren't counted, often outweigh it.", "The gradient at Ir is less sure than the known error says.", "At La1, La2, La3, La4 and Si, a coarser mesh of k-points may change the gradient by up to a quarter, or by 0.04 × 10²¹ V/m² where it is small.", "Where the asymmetry is near 1, Vzz's sign and axis say little."]}, "run_times": {"this_property": ["r²SCAN single point with electric field gradients (32 atoms, 120 k-points): 5.7 min on 4 vCPUs (Intel Xeon).", "r²SCAN single point with electric field gradients on a coarser k-mesh as a check (32 atoms, 72 k-points): 4.3 min on 4 vCPUs (Intel Xeon).", "r²SCAN single point (32 atoms, 96 k-points, spin-polarised): 8.0 min on 16 vCPUs (Intel Xeon).", "Together these used 2.8 vCPU-hours."]}}